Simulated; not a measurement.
{"material": "amorphous SiO₂/largely crystalline HfO₂ with an oxide layer of 50% Gd and 50% La", "family": "dipole layers between amorphous silica and largely crystalline hafnia", "design": {"dopant": "La", "codopant": "Gd", "share": 50}, "added_cations_1e14_per_cm2": {"Gd": 3.63, "La": 3.63}, "method": "Learned potentials made this structure. NEP89 quenched the two films, and PET-MAD relaxed them, and then, with every mass set to 25 u, melted the middle of the stack at 5000 K, held it at 3200 K for 4.5 ps, cooled it to 1400 K in 9 ps and then to 100 K, and relaxed it. r²SCAN in VASP at 420 eV (PAW, Γ point, dipole correction) then relaxed it for up to 12 steps, towards 0.12 eV/Å. Atoms tagged 0 stayed where the potentials put them, and those tagged 2 moved as one body. A threshold shift is the vacuum step of a blank, which is the same stack with a layer of HfO₂, less this stack's. The learned potential is poor for open 4f shells, so it melted Y in place of Gd, and only the DFT relaxation tells the two apart. There Gd is trivalent, with its 4f electrons held in the core, so their levels are left out of the gap. Our DFT code has no PAW file of Eu, Gd or Yb with 4f in the core, so VASP calculated these cells. The undoped ones are our DFT code's.", "check_against_measurements": "This method missed its check: for six elements, differences between mean shifts were 0.32 V off, where 0.25 was allowed and predicting no change gives 0.44. That supports a large change's direction, and not its size. The other quantities are unchecked. Measured with Gd alone, in other stacks: about −0.35 V from a cap of unknown dose, though +0.11 V without the gate's silicon overlayer (Caraveo-Frescas et al., Applied Physics Letters, 2012).", "limits": "There is no silicon channel, gate metal or fixed charge, and the layer was put at the interface by hand. The potentials have no explicit long-range electrostatics. PET-MAD's energies favour large dipoles more than r²SCAN's do, so it probably exaggerates differences between layers. The slab's free faces can set its gap. The melt's height is fixed by an assumed volume for each oxide, which the added thickness mostly repeats.", "note": "This is one small glass. Its step scatters from glass to glass by 0.6 to 1.2 V, depending on the layer, so only the mean of many is a prediction. A state's shares are of its weight inside VASP's PAW spheres, and another division would give other shares.", "zero_of_the_shifts": "The blank only adds HfO₂ to HfO₂, which should shift nothing, yet its vacuum step lies 0.26 ± 0.05 V from that of the stack with no layer, for an unknown cause. So the zero of these shifts is unsure by about that much, and those from the blank were mostly more negative than the measured ones.", "threshold_shift_of_all_cells_V": {"mean": -0.617, "standard_error": 0.077, "cells": 128, "mean_from_the_stack_with_no_layer": -0.352}, "r2SCAN": {"vacuum_step_hafnia_less_silica_eV": -1.873, "slab_gap_eV": 4.044, "highest_filled_state_shares": {"O": 0.96, "Si": 0.0, "Hf": 0.01, "La": 0.01, "Gd": 0.02}, "lowest_empty_state_shares": {"O": 0.14, "Si": 0.0, "Hf": 0.86, "La": 0.0, "Gd": 0.0}, "threshold_shift_V": 0.28, "largest_force_left_eV_per_angstrom": 0.168, "dopants": {"Gd": {"effective_coordination_number": 5.07, "oxygen_bond_angstrom": 2.303, "share_of_its_oxygens_on_Si": 0.32, "share_of_its_oxygens_on_Hf": 0.58}, "La": {"effective_coordination_number": 5.57, "oxygen_bond_angstrom": 2.432, "share_of_its_oxygens_on_Si": 0.4, "share_of_its_oxygens_on_Hf": 0.55}}, "Si_O_Si_bridges": 43, "oxygens_on_one_Si": 10, "O_O_bonds": 0}, "structure_from_the_learned_potentials": {"cell_angstrom": [10.5, 10.5, 29.0], "elements": "O O O Si O Si O Si O O O Si Si O Si O Si O O Si O O O Si Si O O O Si Si O Si O Si O Si O Si O Si O O Si O Si O O O O Si O O O O O O O O O O Si O Si O Si O O O O O Si O O O O O Hf O Hf Hf Hf Hf O O O O Hf O O Hf O O Hf O O Hf O O Hf O O O Hf O O O O Hf O Hf Hf O O O Hf O Hf O Hf O Hf O O Hf O O O O O O O O O O Hf Hf O Hf O Hf O O Hf O O La O Gd O Gd La O O La O O La O Gd O Gd O O O", "tags": "00010110010111000001011011011100011010101001101101001010110000110101000111112111221121212222221222112111212122122211121211122221211211212212211211111111111111111111", "positions_angstrom": [[5.747, 2.725, 7.475], [1.735, 3.892, 5.507], [0.318, 4.396, 7.653], [6.406, 2.823, 8.948], [6.294, 5.914, 7.335], [3.848, 4.028, 10.453], [10.494, 4.432, 10.212], [0.259, 4.372, 6.026], [9.318, 0.576, 5.245], [7.464, 2.864, 13.312], [5.131, 6.697, 5.24], [9.767, 9.89, 10.689], [1.048, 4.863, 9.067], [0.82, 3.01, 12.271], [8.843, 1.992, 5.905], [10.344, 5.91, 5.622], [7.461, 5.685, 8.437], [9.013, 8.357, 5.885], [1.593, 8.544, 7.609], [6.71, 10.358, 10.294], [6.5, 4.325, 5.284], [5.761, 9.24, 9.47], [2.568, 4.98, 16.457], [5.953, 2.95, 5.886], [1.498, 8.072, 9.139], [5.557, 7.49, 12.042], [3.918, 0.04, 8.472], [1.269, 5.673, 12.151], [3.443, 4.52, 15.094], [4.304, 8.989, 8.814], [9.634, 3.344, 5.415], [9.035, 6.769, 6.087], [1.346, 0.962, 8.277], [2.278, 2.782, 12.936], [2.539, 1.357, 13.666], [6.416, 5.857, 5.706], [0.325, 8.782, 9.984], [2.049, 9.017, 6.126], [6.869, 1.341, 9.488], [10.226, 0.905, 8.308], [6.925, 6.42, 9.806], [4.352, 7.884, 7.578], [3.193, 3.701, 6.235], [1.303, 6.472, 9.115], [6.037, 6.211, 11.171], [0.735, 9.336, 5.269], [3.036, 8.394, 9.781], [4.498, 5.529, 10.812], [9.304, 1.963, 7.474], [7.809, 4.427, 13.122], [8.743, 6.346, 7.66], [9.842, 10.011, 7.581], [5.853, 8.218, 15.332], [4.4, 3.028, 5.322], [8.172, 9.601, 10.416], [3.531, 5.275, 6.716], [5.125, 3.264, 9.85], [3.397, 3.275, 11.824], [7.236, 1.981, 5.57], [2.794, 10.474, 6.234], [9.833, 9.723, 5.981], [7.792, 6.409, 5.132], [0.22, 4.488, 11.84], [9.312, 4.731, 12.583], [3.943, 6.858, 6.342], [9.936, 0.816, 9.887], [7.516, 4.09, 8.754], [10.204, 9.9, 12.226], [2.828, 7.73, 5.528], [3.059, 2.506, 7.357], [2.815, 0.906, 7.586], [7.559, 5.05, 14.616], [8.088, 0.615, 18.253], [1.279, 0.136, 16.257], [4.551, 3.369, 15.346], [2.542, 4.245, 9.485], [0.553, 5.683, 23.438], [6.079, 5.797, 19.688], [1.022, 6.648, 16.465], [0.666, 1.54, 19.763], [2.304, 8.348, 22.333], [7.552, 5.684, 23.438], [7.246, 3.327, 18.186], [4.599, 7.974, 18.0], [7.554, 6.936, 21.854], [3.764, 0.158, 17.628], [9.302, 8.347, 22.336], [5.639, 2.931, 20.194], [7.551, 4.212, 22.05], [5.799, 3.096, 22.34], [0.552, 9.462, 22.05], [9.301, 4.536, 23.865], [7.554, 0.431, 23.444], [7.55, 1.685, 21.862], [3.997, 2.792, 18.019], [0.552, 0.43, 23.444], [5.807, 9.784, 23.866], [2.302, 4.534, 23.868], [2.316, 4.01, 18.406], [0.735, 2.706, 18.067], [7.555, 9.465, 22.047], [5.886, 8.255, 20.275], [7.621, 7.144, 19.651], [2.354, 0.278, 19.722], [5.797, 1.728, 23.817], [0.176, 0.027, 18.571], [2.3, 6.976, 23.806], [0.324, 7.0, 19.713], [5.802, 6.979, 23.808], [4.051, 5.684, 23.436], [5.511, 4.349, 18.508], [4.049, 4.21, 22.048], [9.3, 9.782, 23.868], [9.304, 1.726, 23.817], [1.974, 9.605, 17.896], [9.305, 8.235, 20.246], [4.5, 7.085, 16.182], [2.3, 1.724, 23.819], [9.594, 0.598, 16.857], [5.8, 4.538, 23.862], [4.058, 1.377, 19.575], [9.747, 5.659, 16.525], [8.925, 2.363, 16.254], [2.3, 3.093, 22.343], [0.552, 6.935, 21.853], [4.052, 6.936, 21.853], [2.305, 9.782, 23.864], [0.236, 7.612, 14.944], [9.305, 6.977, 23.81], [2.316, 7.879, 20.05], [3.679, 5.257, 19.169], [0.552, 1.684, 21.861], [3.886, 5.959, 14.482], [0.555, 7.976, 17.928], [9.3, 3.096, 22.342], [4.266, 7.111, 19.751], [4.049, 1.685, 21.861], [5.805, 8.348, 22.334], [0.981, 5.452, 18.54], [4.054, 0.431, 23.444], [4.057, 9.464, 22.05], [9.321, 2.574, 20.085], [7.376, 1.831, 19.663], [0.552, 4.21, 22.051], [2.302, 2.876, 20.164], [6.279, 9.75, 17.405], [6.061, 0.039, 11.743], [9.407, 4.082, 17.948], [8.693, 9.744, 15.84], [5.37, 9.503, 13.432], [8.323, 7.21, 15.562], [2.628, 8.007, 16.403], [9.114, 5.762, 19.475], [3.096, 6.944, 12.304], [5.556, 0.691, 15.274], [3.265, 8.932, 13.419], [1.063, 9.654, 14.002], [2.305, 3.863, 14.17], [3.593, 1.383, 15.76], [5.809, 0.488, 19.467], [6.91, 2.795, 15.292], [7.554, 7.762, 17.773], [5.468, 5.476, 16.873], [6.793, 5.11, 12.05]]}, "structure_after_r2SCAN": {"cell_angstrom": [10.5, 10.5, 29.0], "elements": "O O O Si O Si O Si O O O Si Si O Si O Si O O Si O O O Si Si O O O Si Si O Si O Si O Si O Si O Si O O Si O Si O O O O Si O O O O O O O O O O Si O Si O Si O O O O O Si O O O O O Hf O Hf Hf Hf Hf O O O O Hf O O Hf O O Hf O O Hf O O Hf O O O Hf O O O O Hf O Hf Hf O O O Hf O Hf O Hf O Hf O O Hf O O O O O O O O O O Hf Hf O Hf O Hf O O Hf O O La O Gd O Gd La O O La O O La O Gd O Gd O O O", "tags": "00010110010111000001011011011100011010101001101101001010110000110101000111112111221121212222221222112111212122122211121211122221211211212212211211111111111111111111", "positions_angstrom": [[5.747, 2.725, 7.475], [1.735, 3.892, 5.507], [0.318, 4.396, 7.653], [6.425, 2.823, 8.933], [6.294, 5.914, 7.335], [3.887, 4.066, 10.401], [10.523, 4.44, 10.188], [0.259, 4.372, 6.026], [9.318, 0.576, 5.245], [7.549, 2.966, 13.192], [5.131, 6.697, 5.24], [9.75, 9.887, 10.652], [1.072, 4.869, 9.046], [0.826, 3.042, 12.256], [8.843, 1.992, 5.905], [10.344, 5.91, 5.622], [7.461, 5.685, 8.437], [9.013, 8.357, 5.885], [1.593, 8.544, 7.609], [6.747, 10.369, 10.184], [6.5, 4.325, 5.284], [5.787, 9.245, 9.397], [2.649, 5.163, 16.268], [5.953, 2.95, 5.886], [1.498, 8.076, 9.128], [5.533, 7.597, 11.919], [3.918, 0.04, 8.472], [1.369, 5.663, 12.097], [3.53, 4.64, 14.932], [4.318, 8.994, 8.792], [9.634, 3.344, 5.415], [9.035, 6.769, 6.087], [1.346, 0.962, 8.277], [2.308, 2.822, 12.86], [2.61, 1.374, 13.519], [6.416, 5.857, 5.706], [0.345, 8.793, 9.985], [2.049, 9.017, 6.126], [6.926, 1.334, 9.382], [10.226, 0.905, 8.308], [6.952, 6.461, 9.775], [4.352, 7.884, 7.578], [3.193, 3.701, 6.235], [1.308, 6.48, 9.098], [6.044, 6.288, 11.124], [0.735, 9.336, 5.269], [3.043, 8.4, 9.761], [4.542, 5.561, 10.739], [9.304, 1.963, 7.474], [7.875, 4.535, 13.057], [8.743, 6.346, 7.66], [9.842, 10.011, 7.581], [5.956, 8.381, 15.111], [4.4, 3.028, 5.322], [8.182, 9.573, 10.303], [3.531, 5.275, 6.716], [5.147, 3.247, 9.844], [3.421, 3.332, 11.774], [7.236, 1.981, 5.57], [2.794, 10.474, 6.234], [9.833, 9.723, 5.981], [7.792, 6.409, 5.132], [0.268, 4.532, 11.805], [9.371, 4.864, 12.524], [3.943, 6.858, 6.342], [9.94, 0.826, 9.885], [7.516, 4.09, 8.754], [10.112, 9.911, 12.199], [2.828, 7.73, 5.528], [3.059, 2.506, 7.357], [2.815, 0.906, 7.586], [7.658, 5.138, 14.56], [8.16, 0.815, 17.97], [1.397, 0.319, 16.152], [4.675, 3.534, 15.197], [2.579, 4.272, 9.433], [0.654, 5.952, 23.134], [6.18, 6.036, 19.376], [1.137, 6.834, 16.256], [0.764, 1.78, 19.504], [2.405, 8.617, 22.03], [7.653, 5.953, 23.134], [7.286, 3.503, 17.847], [4.716, 8.137, 17.715], [7.655, 7.206, 21.551], [3.843, 0.324, 17.527], [9.403, 8.616, 22.032], [5.756, 3.189, 19.919], [7.652, 4.482, 21.746], [5.901, 3.366, 22.036], [0.653, 9.732, 21.747], [9.402, 4.805, 23.562], [7.655, 0.701, 23.14], [7.651, 1.955, 21.559], [4.069, 2.999, 17.793], [0.654, 0.7, 23.141], [5.908, 10.054, 23.562], [2.404, 4.803, 23.564], [2.408, 4.238, 18.18], [0.885, 2.896, 17.804], [7.656, 9.734, 21.743], [5.984, 8.497, 19.974], [7.719, 7.375, 19.365], [2.426, 0.536, 19.553], [5.898, 1.998, 23.513], [0.255, 0.208, 18.43], [2.402, 7.246, 23.502], [0.371, 7.212, 19.43], [5.903, 7.248, 23.504], [4.152, 5.953, 23.132], [5.583, 4.562, 18.246], [4.15, 4.48, 21.744], [9.401, 10.052, 23.565], [9.405, 1.996, 23.513], [2.054, 9.76, 17.828], [9.388, 8.472, 19.968], [4.562, 7.266, 15.899], [2.401, 1.993, 23.515], [9.747, 0.749, 16.659], [5.901, 4.807, 23.558], [4.14, 1.602, 19.351], [9.847, 5.907, 16.315], [9.117, 2.508, 16.041], [2.401, 3.363, 22.039], [0.653, 7.205, 21.549], [4.154, 7.206, 21.549], [2.406, 10.051, 23.56], [0.371, 7.706, 14.695], [9.406, 7.246, 23.506], [2.426, 8.187, 19.688], [3.776, 5.465, 18.947], [0.653, 1.953, 21.557], [3.92, 6.063, 14.262], [0.6, 8.185, 17.68], [9.401, 3.365, 22.038], [4.386, 7.32, 19.46], [4.15, 1.954, 21.557], [5.906, 8.617, 22.03], [1.074, 5.662, 18.317], [4.156, 0.7, 23.14], [4.158, 9.733, 21.746], [9.41, 2.811, 19.79], [7.468, 2.056, 19.361], [0.653, 4.48, 21.747], [2.398, 3.123, 19.919], [6.286, 9.932, 17.22], [6.105, 0.143, 11.612], [9.503, 4.244, 17.634], [9.018, 9.914, 15.51], [5.326, 9.726, 13.339], [8.443, 7.413, 15.306], [2.713, 8.168, 16.232], [9.195, 6.007, 19.196], [3.103, 7.074, 12.145], [5.574, 0.818, 15.187], [3.253, 9.016, 13.324], [1.054, 9.81, 13.921], [2.369, 3.819, 14.167], [3.573, 1.583, 15.662], [5.904, 0.75, 19.256], [6.992, 2.872, 15.201], [7.667, 7.998, 17.502], [5.481, 5.685, 16.634], [6.826, 5.247, 12.045]]}, "run_times": ["melt and quench of 2 cells with the learned potential PET-MAD, 64 runs (164 atoms): 2,233 to 5,214 s each on 4 vCPUs (AMD EPYC, Intel Xeon).", "r²SCAN relaxation in VASP, 128 runs (164 atoms): 1,324 to 6,794 s each on 16 vCPUs (AMD EPYC, Intel Xeon).", "HSE06 single point in VASP, 4 runs (164 atoms): 1,535 to 2,508 s each on 16 vCPUs (AMD EPYC)."]}